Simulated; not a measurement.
{"title": "On fluorinated β-Ga₂O₃(010), with 11.6 F per nm², one Ga atom takes 3 NH₂ in exchange for the surface's halide", "sort": "ligand exchange", "process": "A model of a step in thermal atomic layer etching. Materials and reagents are varied systematically, so this pair needn't be a known or workable etch.", "surface": "fluorinated β-Ga₂O₃(010), with 11.6 F per nm². The reacting atom is one of the top Ga atoms, chosen for its bonds to F. It starts with 3 F and 2 O as neighbours, of which no F is terminal.", "notation": "Each energy is that of its equation's right side less the left, so it's negative where energy is released. What isn't in square brackets is a gas.", "series": [{"series": "On fluorides and fluorinated surfaces, a metal atom takes 3 NH₂ in exchange for the surface's halide", "what_changes": "the surface", "here": "fluorinated β-Ga₂O₃(010), with 11.6 F per nm²"}, {"series": "On fluorinated β-Ga₂O₃(010), with 11.6 F per nm², one Ga atom takes 3 of an anionic ligand in exchange for the surface's halide", "what_changes": "the ligand", "here": "NH₂"}, {"series": "On fluorinated β-Ga₂O₃(010), with 11.6 F per nm², one Ga atom takes one NH₂ after another", "what_changes": "their number", "here": 3}, {"series": "On fluorides and fluorinated surfaces, a metal atom takes as many NH₂ as its valence", "what_changes": "the surface", "here": "fluorinated β-Ga₂O₃(010), with 11.6 F per nm²"}], "method": {"slab": "The slab was cut from the bulk crystal, with 6 planes, of which the lowest 2 are held. Some of the top layer's O were each exchanged for two F, at places that were sought with the learned potential PET-MAD and ranked in r²SCAN+rVV10. Its back has the same ending, which is held too. For this record DFT relaxed all but the 48 held atoms of the slab's 136 (Ga₄₈O₅₆F₃₂), in a periodic cell of 11.59 by 12.21 Å at 104° (1.37 nm²) that is 30 Å high.", "dft": "Plane-wave PAW DFT in our DFT code, with a cutoff of 570 eV (around which the plane waves fade out), the Γ point alone, Gaussian smearing of 0.02 eV and a dipole correction. Each gas is one molecule in a box, at the same cutoff. Structures were converged on r²SCAN+rVV10's own forces, to 0.03 eV/Å unless a doubt says otherwise, by our optimiser, in which a learned potential only chooses the next point. Each energy is then a single point with a search for lower electronic states, magnetic ones included. The values in HSE06-D3(BJ), rev-vdW-DF2, RPBE and ωB97M-V are such single points on r²SCAN+rVV10's structures, and not those methods' own minima or saddles. RPBE has no dispersion term, so can put a state that dispersion binds, as it does a large adsorbed molecule, far too high.", "search": "Each changed surface was searched with the potential PET-MAD-S 1.6, learned from r²SCAN without spin, with D3(BJ) added, in 432 to 624 relaxations from random starts, short hot dynamics, ligands placed anew and hops of anions. Only forms in which every ligand is whole and bonded to the reacting atom, and no other metal atom has moved by over 1.6 Å, were counted. Those counts include a deeper search, from new starts and with more moves of anions, for the surface with 2 NH₂ on its Ga atom and 2 F fewer, the surface with 3 NH₂ on its Ga atom and 3 F fewer and the surface without its Ga atom and 3 F. The vacancy was also searched without the limit on moves. Molecules' shapes and spins were searched with the learned potential OrbMol-v2. DFT relaxed the lowest one or few of each, and its own lowest is given. A lower form may exist."}, "known_errors": ["This sort missed our check against the temperatures at which chlorosilanes and TiCl₄ begin to etch fluoride powders, which tests only an order. Over 17 cases, the energy of an atom's whole removal from one flat face in r²SCAN+rVV10 put 28 of 38 like pairs (74%) in the measured order, where the mark was 75% and chance gives 50%. Those cases rest on seven slabs, and no other ligand or sort of surface was tested.", "A search with twice the effort and another seed led DFT to a form of one of the changed surfaces over 0.1 eV lower in 11 of 46 repeated cases (by up to 1.33 eV). Those repeats were made without any deeper search. On halides, slabs with 1.5 to 2.1 times the atoms changed 12 cases' energies by 0.076 eV on average (2.1% of their mean size), and by at most 0.22. VASP, on the same structures and where it found the same total moments, changed 26 cases' energies by 0.035 eV on average (1.3% of their mean size), and by at most 0.18. A finer k-mesh changed 24 cases' energies by 0.007 eV on average (0.2% of their mean size), and by at most 0.08.", "With two or more ligands on the atom, one search alone can miss a far lower form. ", "Molecules and crystals passed our check of the changes between like cases, against measured or tabulated enthalpies, which include the vibrations that these energies lack. r²SCAN+rVV10's mean errors, with their shares of the enthalpies' mean size, were 0.17 eV (5%) for 19 sublimations of halides, 0.10 eV (9%) for 13 gaseous dimers and adducts, 0.31 eV (33%) for 9 gas reactions that each exchange two to four F for Cl (half of it from InF₃ alone) and 0.33 eV (35%) for 4 reactions that form gaseous acetylacetonates. In the first two groups its values mostly lie above the enthalpies. On r²SCAN+rVV10's structures the four shares were 4, 8, 50 and 52% in HSE06-D3(BJ); 11, 10, 39 and 46% in rev-vdW-DF2; 43, 42, 41 and 53% in RPBE; 4, 5, 35 and 24% in ωB97M-V.", "Energies are electronic ones, extrapolated to no smearing, with no zero-point, thermal or entropy terms and no spin–orbit coupling. They hold for this slab and coverage, and the slab's size wasn't varied for this case.", "These are differences between minima. No barrier was calculated, nor any decomposition of the ligands, and each gas is the one written molecule, though some would condense or form larger ones."], "values": [{"quantity": "energy to take up the last ligand from its acid", "definition": "[the surface with 2 NH₂ on its Ga atom and 2 F fewer] + NH₃ → [the surface with 3 NH₂ on its Ga atom and 3 F fewer] + HF", "eV": {"r²SCAN+rVV10": 0.56, "HSE06-D3(BJ)": 0.43, "rev-vdW-DF2": 0.48, "RPBE": 0.75, "ωB97M-V": 0.51}, "agreement": "The 4 methods with dispersion agree on the sign, and span 0.13 eV, or 23% of r²SCAN+rVV10's value. RPBE, without dispersion, has the same sign as r²SCAN+rVV10."}, {"quantity": "energy for the atom to leave with its ligands", "definition": "[the surface with 3 NH₂ on its Ga atom and 3 F fewer] → [the surface without its Ga atom and 3 F] + Ga(NH₂)₃", "eV": {"r²SCAN+rVV10": 6.35, "HSE06-D3(BJ)": 5.94, "rev-vdW-DF2": 5.51, "RPBE": 3.33, "ωB97M-V": 6.29}, "agreement": "The 4 methods with dispersion agree on the sign, and span 0.84 eV, or 13% of r²SCAN+rVV10's value. RPBE, without dispersion, has the same sign as r²SCAN+rVV10."}, {"quantity": "energy for the atom to leave as its plain halide", "definition": "[the starting surface] → [the surface without its Ga atom and 3 F] + GaF₃", "eV": {"r²SCAN+rVV10": 4.97, "HSE06-D3(BJ)": 4.35, "rev-vdW-DF2": 3.98, "RPBE": 2.21, "ωB97M-V": 4.9}, "agreement": "The 4 methods with dispersion agree on the sign, and span 0.99 eV, or 20% of r²SCAN+rVV10's value. RPBE, without dispersion, has the same sign as r²SCAN+rVV10."}, {"quantity": "energy of the whole removal from this site", "definition": "[the starting surface] + 3 NH₃ → [the surface without its Ga atom and 3 F] + Ga(NH₂)₃ + 3 HF", "eV": {"r²SCAN+rVV10": 6.42, "HSE06-D3(BJ)": 5.6, "rev-vdW-DF2": 5.33, "RPBE": 3.71, "ωB97M-V": 6.21}, "agreement": "The 4 methods with dispersion agree on the sign, and span 1.09 eV, or 17% of r²SCAN+rVV10's value. RPBE, without dispersion, has the same sign as r²SCAN+rVV10."}, {"quantity": "energy of the vacancy's healing", "definition": "[the surface without its Ga atom and 3 F] → [the surface without its Ga atom and 3 F, with its other metal atoms free to change sites]", "eV": {"r²SCAN+rVV10": -1.22, "HSE06-D3(BJ)": -1.05, "rev-vdW-DF2": -0.94, "RPBE": -0.64, "ωB97M-V": -1.12}, "agreement": "The 4 methods with dispersion agree on the sign, and span 0.28 eV, or 23% of r²SCAN+rVV10's value. RPBE, without dispersion, has the same sign as r²SCAN+rVV10."}], "notes": ["In the search for the surface with 3 NH₂ on its Ga atom and 3 F fewer, the learned potential met a form 0.49 eV below its own lowest, in which a ligand was no longer bonded to the reacting atom, and which DFT didn't calculate. That form was passed over, so the state may be metastable.", "The energies of leaving and removal are to the vacancy at the atom's own site. Adding the energy of healing gives them once its neighbours have moved."], "states": {"about": "All of these are r²SCAN+rVV10's, unless a key names another method. An atom's number is its place in the cell, and a bonded neighbour is any atom within about 1.3 times the sum of the covalent radii. A slab's gap and edges are those of the whole thin slab at its k-points, surface states and underside included, so they aren't the material's own. Where a molecule has no bound empty level, its LUMO is a state of its box. The dipole is the whole cell's, and is positive where its positive end is on top. Numbers differ from state to state. Positions are those of the reacting atom, its ligands and their bonded neighbours, or of the atoms around a vacancy, with the vacuum along +z.", "each": [{"state": "the starting surface", "formula": "Ga₄₈O₅₆F₃₂", "bonded_neighbours_Å": {"Ga125": "O102 1.85, O116 1.87, F109 1.93, F131 1.94, F129 1.98"}, "bonds_that_tie_it_to_the_surface_Å": {"Ga125": [1.85, 1.87, 1.93, 1.94, 1.98]}, "bader_charges_e": {"Ga125": 2.11}, "gap_eV": {"r²SCAN+rVV10": 3.34, "HSE06-D3(BJ)": 4.58}, "band_edges_from_the_vacuum_eV": {"r²SCAN+rVV10": {"highest_filled": -8.92, "lowest_empty": -5.59}, "HSE06-D3(BJ)": {"highest_filled": -9.83, "lowest_empty": -5.24}}, "dipole_e_Å": 0.0, "positions_Å": "O102 4.33 -0.01 13.62; F109 5.69 2.14 14.81; O116 2.88 2.11 14.84; Ga125 4.26 0.91 15.23; F129 5.79 0.00 16.08; F131 2.89 0.00 16.27"}, {"state": "the surface with 2 NH₂ on its Ga atom and 2 F fewer", "formula": "Ga₄₈N₂H₄O₅₆F₃₀", "other_starts_relaxed_by_dft_lie_higher_by_eV": [0.05], "bonded_neighbours_Å": {"Ga125": "O102 1.86, O116 1.92, F109 2.01, N135 2.05, N138 2.08"}, "bonds_that_tie_it_to_the_surface_Å": {"Ga125": [1.86, 1.92, 2.01]}, "ligands'_bonds_to_metal_atoms_Å": ["NH₂: N135–Ga125 2.05, N135–Ga127 1.96", "NH₂: N138–Ga125 2.08, N138–Ga126 2.00"], "rise_from_its_starting_place_Å": 0.07, "bader_charges_e": {"Ga125": 1.94, "N135": -1.26, "N138": -1.24, "sum over the ligands": -0.91}, "gap_eV": {"r²SCAN+rVV10": 3.39, "HSE06-D3(BJ)": 4.63}, "dipole_e_Å": 0.67}, {"state": "the surface with 3 NH₂ on its Ga atom and 3 F fewer", "formula": "Ga₄₈N₃H₆O₅₆F₂₉", "bonded_neighbours_Å": {"Ga124": "O102 1.88, O115 1.99, N140 1.98, N134 2.02, N137 2.29"}, "bonds_that_tie_it_to_the_surface_Å": {"Ga124": [1.88, 1.99]}, "ligands'_bonds_to_metal_atoms_Å": ["NH₂: N134–Ga124 2.02, N134–Ga126 1.97", "NH₂: N137–Ga124 2.29, N137–Ga125 1.94", "NH₂: N140–Ga97 2.07, N140–Ga124 1.98"], "rise_from_its_starting_place_Å": 0.11, "bader_charges_e": {"Ga124": 1.87, "N134": -1.26, "N137": -1.25, "N140": -1.29, "sum over the ligands": -1.44}, "gap_eV": {"r²SCAN+rVV10": 3.38, "HSE06-D3(BJ)": 4.6}, "band_edges_from_the_vacuum_eV": {"r²SCAN+rVV10": {"highest_filled": -7.83, "lowest_empty": -4.45}, "HSE06-D3(BJ)": {"highest_filled": -8.69, "lowest_empty": -4.09}}, "dipole_e_Å": 0.81, "positions_Å": "Ga97 7.16 1.90 13.67; O102 4.34 -0.01 13.66; O115 2.83 2.10 14.85; Ga124 4.28 0.83 15.34; Ga125 7.36 -0.97 15.28; Ga126 1.57 -0.88 15.23; N134 2.80 0.04 16.47; H135 3.10 -0.63 17.17; H136 2.33 0.81 16.95; N137 5.87 -0.44 16.39; H138 6.17 0.04 17.24; H139 5.45 -1.31 16.70; N140 5.81 2.08 15.23; H141 5.48 3.03 15.40; H142 6.42 1.91 16.02"}, {"state": "NH₃", "formula": "NH₃", "bonded_neighbours_Å": {"H1": "N2 1.01"}, "bader_charges_e": {"H1": 0.35, "N2": -1.05}}, {"state": "HF", "formula": "HF", "bonded_neighbours_Å": {"H1": "F2 0.92"}, "bader_charges_e": {"H1": 0.72, "F2": -0.72}}, {"state": "the surface without its Ga atom and 3 F", "formula": "Ga₄₇O₅₆F₂₉", "other_starts_relaxed_by_dft_lie_higher_by_eV": [0.31], "bonded_neighbours_Å": {"Ga125": "F129 1.74, O103 1.90, O102 1.94, O115 1.96, O113 2.07", "O115": "Ga117 1.78, Ga99 1.89, Ga125 1.96", "O102": "Ga81 1.84, Ga98 1.87, Ga125 1.94", "Ga117": "F131 1.72, F110 1.94, O115 1.78, O90 1.88", "F129": "Ga125 1.74", "F127": "Ga124 1.72", "Ga97": "O112 1.91, O101 1.92, O85 1.93, O105 2.07, O73 2.13, F110 1.94", "Ga124": "F127 1.72, F109 1.87, O114 1.83, O101 1.87"}, "gap_eV": {"r²SCAN+rVV10": 3.19, "HSE06-D3(BJ)": 4.46}, "dipole_e_Å": -0.48, "positions_Å": "Ga97 4.27 13.74 13.60; O102 1.35 11.76 13.66; O115 -0.17 13.72 14.86; Ga117 1.11 14.94 15.05; Ga124 4.48 10.82 15.21; Ga125 -0.06 11.77 14.98; F127 4.19 11.77 16.62; F129 -0.16 11.69 16.72"}, {"state": "Ga(NH₂)₃", "formula": "GaN₃H₆", "bonded_neighbours_Å": {"Ga1": "N8 1.82, N2 1.82, N5 1.82"}, "bader_charges_e": {"Ga1": 1.68, "N2": -1.3, "N5": -1.3, "N8": -1.3}, "homo_lumo_gap_eV": {"r²SCAN+rVV10": 5.03, "HSE06-D3(BJ)": 5.59}, "positions_Å": "Ga1 8.09 8.36 8.44; N2 8.45 7.18 7.11; H3 9.07 7.44 6.37; H4 8.58 6.21 7.33; N5 7.44 7.76 10.03; H6 6.92 8.40 10.62; H7 7.03 6.85 10.08; N8 8.26 10.14 8.15; H9 8.30 10.77 8.94; H10 8.88 10.47 7.42"}, {"state": "GaF₃", "formula": "GaF₃", "bonded_neighbours_Å": {"Ga1": "F4 1.72, F2 1.72, F3 1.72"}, "bader_charges_e": {"Ga1": 2.07, "F4": -0.69}}, {"state": "the surface without its Ga atom and 3 F, with its other metal atoms free to change sites", "formula": "Ga₄₇O₅₆F₂₉", "other_starts_relaxed_by_dft_lie_higher_by_eV": [0.27, 0.5], "bonded_neighbours_Å": {"Ga124": "O112 1.88, O114 1.89, O102 1.91, O103 1.95, F127 1.94", "O114": "Ga116 1.81, Ga124 1.89, Ga99 1.94", "O102": "Ga81 1.82, Ga98 1.89, Ga124 1.91", "Ga116": "F130 1.72, F126 1.92, O114 1.81, O90 1.85", "F127": "Ga125 1.87, Ga124 1.94", "Ga97": "O85 1.89, O111 1.89, O101 1.93, O105 2.02, O73 2.20, F126 1.94", "Ga98": "O86 1.87, O112 1.88, O102 1.89, O107 1.96, O74 1.98", "Ga125": "F128 1.86, F127 1.87, F110 1.90, F109 1.90, O103 2.02, O104 2.03"}, "gap_eV": {"r²SCAN+rVV10": 3.37, "HSE06-D3(BJ)": 4.61}, "dipole_e_Å": -0.31}]}, "run_times": ["r²SCAN+rVV10 relaxation in our DFT code, with the learned potential PET-MAD choosing the steps, 10 runs (132 to 142 atoms): 33 to 250 s each on 16 vCPUs (AMD EPYC).", "r²SCAN+rVV10 single point in our DFT code, with a search for lower electronic states, 10 runs (132 to 142 atoms): 56 to 180 s each on 16 vCPUs (AMD EPYC, Intel Xeon).", "search for low forms with the learned potential PET-MAD and D3(BJ), 7 runs (132 to 142 atoms): 1,385 to 3,575 s each on 16 vCPUs (AMD EPYC, Intel Xeon).", "search for low forms with the learned potential PET-MAD and D3(BJ), 3 runs (132 to 136 atoms): 1,759 to 1,982 s each on 32 vCPUs (AMD EPYC, Intel Xeon).", "rev-vdW-DF2 single point in our DFT code, with a search for lower electronic states, 5 runs (132 to 142 atoms): 44 to 128 s each on 16 vCPUs (AMD EPYC, Intel Xeon, Intel Xeon 6975P-C).", "RPBE single point in our DFT code, with a search for lower electronic states, 5 runs (132 to 142 atoms): 32 to 99 s each on 16 vCPUs (AMD EPYC, Intel Xeon).", "HSE06-D3(BJ) single point in our DFT code, with a search for lower electronic states, 3 runs (132 to 136 atoms): 14 to 20 s each on one H200.", "ωB97M-V single point in our DFT code, with a search for lower electronic states, 3 runs (132 to 136 atoms): 28 to 46 s each on one H200.", "HSE06-D3(BJ) single point in our DFT code, with a search for lower electronic states, 2 runs (140 to 142 atoms): 17 to 23 s each on one H100.", "ωB97M-V single point in our DFT code, with a search for lower electronic states, 2 runs (140 to 142 atoms): 40 to 53 s each on one H100.", "search for a molecule's low forms with the learned potential OrbMol-v2, 4 runs (2 to 10 atoms): 16 to 23 s each on 8 vCPUs (AMD EPYC).", "r²SCAN+rVV10 relaxation of a molecule in our DFT code, with the learned potential OrbMol-v2 choosing the steps, 4 runs (2 to 10 atoms): 12 to 55 s each on 16 vCPUs (AMD EPYC, Intel Xeon).", "r²SCAN+rVV10 single point of a molecule in our DFT code, with a search for lower electronic states, 4 runs (2 to 10 atoms): 29 to 131 s each on 8 vCPUs (AMD EPYC, Intel Xeon).", "rev-vdW-DF2 single point of a molecule in our DFT code, with a search for lower electronic states, 4 runs (2 to 10 atoms): 18 to 83 s each on 8 vCPUs (AMD EPYC, Intel Xeon).", "RPBE single point of a molecule in our DFT code, with a search for lower electronic states, 4 runs (2 to 10 atoms): 9 to 64 s each on 8 vCPUs (AMD EPYC, Intel Xeon).", "HSE06-D3(BJ) single point of a molecule in our DFT code, with a search for lower electronic states, 3 runs (2 to 4 atoms): 19 to 54 s each on 8 vCPUs (AMD EPYC, Intel Xeon).", "ωB97M-V single point of a molecule in our DFT code, with a search for lower electronic states, 3 runs (2 to 4 atoms): 61 to 191 s each on 8 vCPUs (AMD EPYC, Intel Xeon).", "HSE06-D3(BJ) single point of a molecule in our DFT code, with a search for lower electronic states (10 atoms): 41 s on 16 vCPUs (AMD EPYC 9755).", "ωB97M-V single point of a molecule in our DFT code, with a search for lower electronic states (10 atoms): 154 s on 16 vCPUs (AMD EPYC 9755)."]}